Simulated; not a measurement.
{"formula": "La3FeSb", "space_group": "Pm-3m", "property": "orbital make-up of the electronic states", "method": {"name": "r²SCAN+rVV10, with Löwdin's projections of the states", "program": "our DFT code", "known_error": "In our tests on 61 crystals, our DFT code and VASP agreed within 0.05 eV on a centre and 1 point on a share nine times in ten, but another choice of orbitals often changes a share by 10 to 60% of itself, and typically moves a centre by 0.1 eV, or by 0.3 for an early metal's d and 0.7 for a metal's p."}, "notes": ["Our DFT code projects the states on free atoms' orbitals, made orthogonal by Löwdin's method, and our own script averages over energy, so counts and shares are approximate.", "A shell's centre is the mean energy of the middle 80% of its filled states, over all its element's atoms, and its marks are the means around their 10% and 90% points. Its count includes its share of the bonds, so a formally empty shell has one too.", "Energies are from the Fermi level, and states are counted down to −12 eV, or −17 for La 5d, Sb 5s and Sb 5p. A shell may have gaps between its marks, so its centre is a mean and needn't be a level. Weight in a distant band can pull a mark far out, and the centre too.", "Densities of states are of both spins, and are converged to about 5%, except beside narrow peaks and in dips. Those at the Fermi level are averaged over about 0.1 eV, so beside a steep edge they take in its tail.", "The rest of the states lies in shells that aren't named, such as most elements' outer s, or in no orbital, as between the atoms. Most metals' empty p shells aren't projected on, so their neighbours' counts and shares take in part of that weight.", "The d shell of La is wide enough to take in part of the neighbours' states, so its weight in the filled states and at the Fermi level can be too high.", "The f shell of La is empty in the free atom, so its count is mixed in from other states, and its weight in the filled states and at the Fermi level depends much on the projection.", "These states are calculated without spin–orbit coupling, which would split Sb 5p.", "The remaining notes are on the crystal's structure and ground state.", "r²SCAN puts the magnetic metals Cr, Fe and Co too low in energy beside many of their compounds, so one that has been made can seem unstable, most of all where that element is among its competing phases."], "structure": {"cell": {"a": 5.192}, "sites": [["La", "3c", 0, 0.5, 0.5], ["Fe", "1b", 0.5, 0.5, 0.5], ["Sb", "1a", 0, 0, 0]], "relaxed_in": "r²SCAN+rVV10", "starting_structure": "a calculated one from the Alexandria database"}, "values": {"filled_shells": {"La 5d": {"electrons_per_atom": 2.3, "centre_eV": -2.25, "lower_mark_eV": -4.0, "upper_mark_eV": -0.4}, "La 4f": {"electrons_per_atom": 0.2, "centre_eV": -1.57, "lower_mark_eV": -2.7, "upper_mark_eV": -0.3}, "Fe 3d": {"electrons_per_atom": 7.0, "centre_eV": -2.03, "lower_mark_eV": -2.9, "upper_mark_eV": -0.9}, "Sb 5s": {"electrons_per_atom": 1.6, "centre_eV": -9.4, "lower_mark_eV": -9.5, "upper_mark_eV": -9.3}, "Sb 5p": {"electrons_per_atom": 3.8, "centre_eV": -2.69, "lower_mark_eV": -3.5, "upper_mark_eV": -1.9}}, "states_at_the_fermi_level_per_eV_per_atom": 0.7, "mean_states_per_eV_per_atom_in_ranges_from_the_fermi_level": {"−1.5 to 0 eV": 0.51, "−0.3 to 0 eV": 0.61, "0 to 0.3 eV": 0.86, "0 to 1.5 eV": 1.16}, "shares_at_the_fermi_level_percent": {"La 5d": 64, "Fe 3d": 14, "La 4f": 8, "Sb 5p": 2, "the rest": 12}, "states_at_the_fermi_level_per_eV_per_atom_of_its_element": {"La 5d": 0.74, "La 4f": 0.092, "Fe 3d": 0.49, "Sb 5s": 0.008, "Sb 5p": 0.083}}, "ground_state": {"method": "r²SCAN+rVV10", "program": "our DFT code", "energy_above_hull_meV_per_atom": 174, "magnetic_order": "none"}, "notes_on_the_results": {"notes": ["Within 1.5 eV of the Fermi level the density of states, per eV and atom and averaged over about 0.1 eV, is highest (2.01) at +1.20 eV. Within 1.5 eV of the Fermi level it is lowest (0.42) at −1.00 eV."]}, "run_times": {"this_property": ["Our DFT code, r²SCAN+rVV10 single point with density of states (5 atoms, 7×7×7 k-mesh, 13×13×13 k-mesh for the density of states): 21 s on 4 vCPUs (AMD EPYC)."]}}